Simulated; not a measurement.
{"formula": "Na2Ti6O13", "space_group": "C2/m", "property": "the gap, split-off energies, and Rashba and valley splittings of an insulator", "method": {"name": "a study of the band edges with spin–orbit coupling, starting from the crystal as relaxed in r²SCAN", "program": "dft", "settings": {"functional": "r2SCAN"}, "run_in": "r²SCAN with spin–orbit coupling", "as_run": ["The DFT code calculated the crystal again in r²SCAN with spin–orbit coupling, self-consistently and with no atom moved."], "in_general": "The DFT code finds the band edges self-consistently with spin–orbit coupling, on the ground state's structure. A Rashba or other linear coefficient is half the slope at which the spins' branches part, from where time reversal joins them. In r²SCAN, split-off energies lie typically 5% under the measurements in Carrier and Wei (arXiv:cond-mat/0403409). One giant Rashba splitting matches Sakano's photoemission (arXiv:1205.3005). The gaps are too narrow. The DFT code gives the levels and spins. Our own scripts take their differences and slopes, and take the crystal field out of a split-off energy by Hopfield's model."}, "notes": ["The DFT code calculated the crystal again in r²SCAN with spin–orbit coupling, self-consistently and with no atom moved.", "The crystal has an inversion, which with time reversal keeps every level twofold, so no band's spins are split."], "values": {"band_gap_with_spin–orbit_coupling_in_r²SCAN_in_eV": 3.46, "split-off_energy_of_the_valence_edge_in_r²SCAN_in_eV": null, "spin_splitting_at_the_valence_edge_in_r²SCAN_in_meV": 0, "linear_coefficient_of_the_valence_edge's_spin_splitting_in_r²SCAN_in_eV_Å": 0, "share_of_Rashba's_pattern_in_the_valence_edge's_spins_in_r²SCAN_in_%": 0, "share_of_the_valence_edge's_spins_on_one_axis_in_r²SCAN_in_%": null, "overall_share_of_the_valence_edge's_spins_on_one_axis_in_r²SCAN_in_%": null, "split-off_energy_of_the_conduction_edge_in_r²SCAN_in_eV": null, "spin_splitting_at_the_conduction_edge_in_r²SCAN_in_meV": 0, "linear_coefficient_of_the_conduction_edge's_spin_splitting_in_r²SCAN_in_eV_Å": 0, "share_of_Rashba's_pattern_in_the_conduction_edge's_spins_in_r²SCAN_in_%": 0, "share_of_the_conduction_edge's_spins_on_one_axis_in_r²SCAN_in_%": null, "overall_share_of_the_conduction_edge's_spins_on_one_axis_in_r²SCAN_in_%": null, "valley_splitting_of_the_valence_edge_in_r²SCAN_in_meV": 0}, "structure": {"cell": {"a": 15.103, "b": 3.727, "c": 9.204, "beta": 98.97}, "sites": [["Na", "4i", 0.4618, 0, 0.2667], ["Ti", "4i", 0.1148, 0, 0.0956], ["Ti", "4i", 0.1655, 0, 0.4356], ["Ti", "4i", 0.227, 0, 0.7696], ["O", "2a", 0, 0, 0], ["O", "4i", 0.0699, 0, 0.2917], ["O", "4i", 0.1262, 0, 0.6141], ["O", "4i", 0.1625, 0, 0.9127], ["O", "4i", 0.2407, 0, 0.2464], ["O", "4i", 0.2974, 0, 0.571], ["O", "4i", 0.3557, 0, 0.8819]], "relaxed_in": "r²SCAN", "starting_structure": "a measured one from the Crystallography Open Database"}, "notes_on_the_results": {"notes": ["Band gap with the coupling: 3.46 eV, indirect, from a point near k = (0.33, 0.42, −0.21) to a point near k = (1, 0.33, 0), against 3.46 eV without it. At the conduction edge's k-point the direct gap is only 9.9 meV wider. Here k is in the reciprocal axes of the conventional cell.", "Without the coupling, neither edge is a threefold level that lies clear of the other bands, so no split-off energy is given."]}, "run_times": {"this_calculation": ["r²SCAN+SOC single point with band energies (21 atoms, 48 k-points, with a search for the band edges over many further k-points): 17 s on 16 vCPUs (AMD EPYC)."]}}